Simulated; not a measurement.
{"series": "Wurtzites with 3 Zr on cation sites and 1 cation vacancy, in a cell of 48 formula units, stress-free", "what_changes": "the host", "about": "These values are gathered from the members' own records, and the series may have further members that aren't given here. A pair of members is compared in the methods that have both. The methods disagree on it if two put it in opposite orders, each by more than any stated margin, and it's otherwise too close to tell if one is within that margin. Signs are counted likewise. A percentage is null where the mean size is within the margin. Agreement between methods doesn't show that they're right.", "quantities": [{"quantity": "the rock salt phase's energy over the wurtzite phase's, in meV per formula unit", "methods_and_checks": ["DFT, from structures that the learned potential PET-MAD proposed. Each semilocal functional has its own relaxations, and any other method is a single point on those of r²SCAN+rVV10. Rock salt's cations are always quasi-random. The nearest checks against measurements follow, for r²SCAN+rVV10. The dopant's share past which rock salt is lower than wurtzite, against where it first appears in films: 33% off on 4 values (mark 25%). This missed our marks. It's 49% against 35 to 40% in AlScN, 37% against 58% in ZnMgO, and 19% against 30% in AlCrN."], "members": [{"member": "AlN", "r²SCAN+rVV10": 249.1, "r²SCAN": 290.6, "PBEsol": 157.3, "LDA": 143.4, "HSE06": 239.8}, {"member": "GaN", "r²SCAN+rVV10": 717.5, "r²SCAN": 772.8, "PBEsol": 684.6, "LDA": 696.8, "HSE06": 779.9}, {"member": "Al0.75Sc0.25N", "r²SCAN+rVV10": 119.2, "r²SCAN": 163.0, "PBEsol": 41.0, "LDA": 21.1, "HSE06": 124.9}], "agreement": {"margin": 2.0, "all methods": {"on_each_member's_sign": {"agree": 3, "disagree": 0}, "on_each_pair's_order": {"agree": 3, "disagree": 0}}, "r²SCAN against r²SCAN+rVV10": {"on_each_member's_sign": {"agree": 3, "disagree": 0}, "on_each_pair's_order": {"agree": 3, "disagree": 0}, "mean_difference": 46.9, "mean_absolute_difference_as_percent_of_the_mean_size": 12.9, "mean_absolute_difference_in_changes_between_members_as_percent_of_their_mean_size": 2.3}, "PBEsol against r²SCAN+rVV10": {"on_each_member's_sign": {"agree": 3, "disagree": 0}, "on_each_pair's_order": {"agree": 3, "disagree": 0}, "mean_difference": -67.6, "mean_absolute_difference_as_percent_of_the_mean_size": 18.7, "mean_absolute_difference_in_changes_between_members_as_percent_of_their_mean_size": 9.8}, "LDA against r²SCAN+rVV10": {"on_each_member's_sign": {"agree": 3, "disagree": 0}, "on_each_pair's_order": {"agree": 3, "disagree": 0}, "mean_difference": -74.8, "mean_absolute_difference_as_percent_of_the_mean_size": 20.7, "mean_absolute_difference_in_changes_between_members_as_percent_of_their_mean_size": 14.2}, "HSE06 against r²SCAN+rVV10": {"on_each_member's_sign": {"agree": 3, "disagree": 0}, "on_each_pair's_order": {"agree": 3, "disagree": 0}, "mean_difference": 19.6, "mean_absolute_difference_as_percent_of_the_mean_size": 7.1, "mean_absolute_difference_in_changes_between_members_as_percent_of_their_mean_size": 12.0}}}, {"quantity": "the wurtzite phase's gap, in eV", "methods_and_checks": ["DFT, from structures that the learned potential PET-MAD proposed. Each semilocal functional has its own relaxations, and any other method is a single point on those of r²SCAN+rVV10. The gap counts a defect's level. The nearest checks against measurements follow. The HSE06 gap, against AlScN, AlBN, AlYN and ZnMgO films: 12% off on 13 values (mark 10%); the changes are 39% off; 7 of 8 go the right way. This missed our marks."], "members": [{"member": "AlN", "r²SCAN+rVV10": 2.86, "r²SCAN": 2.87, "PBEsol": 2.43, "LDA": 2.41, "HSE06": 3.71}, {"member": "GaN", "r²SCAN+rVV10": 1.37, "r²SCAN": 1.36, "PBEsol": 0.93, "LDA": 1.12, "HSE06": 2.26}, {"member": "Al0.75Sc0.25N", "r²SCAN+rVV10": 2.78, "r²SCAN": 2.79, "PBEsol": 2.4, "LDA": 2.37, "HSE06": 3.59}], "agreement": {"margin": 0.03, "all methods": {"on_each_member's_sign": {"agree": 3, "disagree": 0}, "on_each_pair's_order": {"agree": 2, "disagree": 0, "too_close_to_tell": 1}}, "r²SCAN against r²SCAN+rVV10": {"on_each_member's_sign": {"agree": 3, "disagree": 0}, "on_each_pair's_order": {"agree": 3, "disagree": 0}, "mean_difference": 0.00333, "mean_absolute_difference_as_percent_of_the_mean_size": 0.4, "mean_absolute_difference_in_changes_between_members_as_percent_of_their_mean_size": 1.3}, "PBEsol against r²SCAN+rVV10": {"on_each_member's_sign": {"agree": 3, "disagree": 0}, "on_each_pair's_order": {"agree": 2, "disagree": 0, "too_close_to_tell": 1}, "mean_difference": -0.417, "mean_absolute_difference_as_percent_of_the_mean_size": 17.8, "mean_absolute_difference_in_changes_between_members_as_percent_of_their_mean_size": 4.0}, "LDA against r²SCAN+rVV10": {"on_each_member's_sign": {"agree": 3, "disagree": 0}, "on_each_pair's_order": {"agree": 3, "disagree": 0}, "mean_difference": -0.37, "mean_absolute_difference_as_percent_of_the_mean_size": 15.8, "mean_absolute_difference_in_changes_between_members_as_percent_of_their_mean_size": 13.4}, "HSE06 against r²SCAN+rVV10": {"on_each_member's_sign": {"agree": 3, "disagree": 0}, "on_each_pair's_order": {"agree": 3, "disagree": 0}, "mean_difference": 0.85, "mean_absolute_difference_as_percent_of_the_mean_size": 36.4, "mean_absolute_difference_in_changes_between_members_as_percent_of_their_mean_size": 5.4}}}, {"quantity": "the barrier to uniform reversal by the layered hexagonal structure, in meV per formula unit", "methods_and_checks": ["DFT, from structures that the learned potential PET-MAD proposed. Each semilocal functional has its own relaxations, and any other method is a single point on those of r²SCAN+rVV10. A barrier is its top over the starting state, so it leaves out the larger climb from any lower structure on the way. Barriers have no measured values. The nearest checks against measurements follow, for r²SCAN+rVV10. The steepest slope of a uniform reversal's energy against its polarisation, in stress-free cells, against alloy films' coercive fields: 4.0 times as large on 9 values (mark 50%). This missed our marks. In clamped AlScN it's 6 times. Films switch by nuclei and moving walls. That slope's relative changes, against those of coercive fields: the changes are 39% off; 12 of 14 go the right way. This met our marks."], "members": [{"member": "AlN", "r²SCAN+rVV10": 162.3, "r²SCAN": 170.8, "PBEsol": 131.4, "LDA": 129.6, "HSE06": 158.5}, {"member": "GaN", "r²SCAN+rVV10": 380.7, "r²SCAN": 386.4, "PBEsol": 360.2, "LDA": 374.1, "HSE06": 380.7}, {"member": "Al0.75Sc0.25N", "r²SCAN+rVV10": 88.4, "r²SCAN": 96.7, "PBEsol": 57.5, "LDA": 53.2, "HSE06": 84.9}], "agreement": {"margin": 2.0, "all methods": {"on_each_member's_sign": {"agree": 3, "disagree": 0}, "on_each_pair's_order": {"agree": 3, "disagree": 0}}, "r²SCAN against r²SCAN+rVV10": {"on_each_member's_sign": {"agree": 3, "disagree": 0}, "on_each_pair's_order": {"agree": 3, "disagree": 0}, "mean_difference": 7.5, "mean_absolute_difference_as_percent_of_the_mean_size": 3.6, "mean_absolute_difference_in_changes_between_members_as_percent_of_their_mean_size": 1.0}, "PBEsol against r²SCAN+rVV10": {"on_each_member's_sign": {"agree": 3, "disagree": 0}, "on_each_pair's_order": {"agree": 3, "disagree": 0}, "mean_difference": -27.4, "mean_absolute_difference_as_percent_of_the_mean_size": 13.0, "mean_absolute_difference_in_changes_between_members_as_percent_of_their_mean_size": 3.6}, "LDA against r²SCAN+rVV10": {"on_each_member's_sign": {"agree": 3, "disagree": 0}, "on_each_pair's_order": {"agree": 3, "disagree": 0}, "mean_difference": -24.8, "mean_absolute_difference_as_percent_of_the_mean_size": 11.8, "mean_absolute_difference_in_changes_between_members_as_percent_of_their_mean_size": 9.8}, "HSE06 against r²SCAN+rVV10": {"on_each_member's_sign": {"agree": 3, "disagree": 0}, "on_each_pair's_order": {"agree": 3, "disagree": 0}, "mean_difference": -2.43, "mean_absolute_difference_as_percent_of_the_mean_size": 1.2, "mean_absolute_difference_in_changes_between_members_as_percent_of_their_mean_size": 1.3}}}, {"quantity": "the barrier on the lowest free path found, in meV per formula unit", "methods_and_checks": ["DFT, from structures that the learned potential PET-MAD proposed. Each semilocal functional has its own relaxations, and any other method is a single point on those of r²SCAN+rVV10. A barrier is its top over the starting state, so it leaves out the larger climb from any lower structure on the way. On a free path the rows of atoms needn't reverse in step, so its barrier depends on the cell's size. The main method is r²SCAN+rVV10. The other methods have only the saddle that is highest in the main one. Barriers have no measured values. The nearest checks against measurements follow, for r²SCAN+rVV10. The steepest slope of a uniform reversal's energy against its polarisation, in stress-free cells, against alloy films' coercive fields: 4.0 times as large on 9 values (mark 50%). This missed our marks. In clamped AlScN it's 6 times. Films switch by nuclei and moving walls. That slope's relative changes, against those of coercive fields: the changes are 39% off; 12 of 14 go the right way. This met our marks."], "members": [{"member": "AlN", "r²SCAN+rVV10": 79.6, "r²SCAN": 77.2, "PBEsol": 77.1, "LDA": 79.2, "HSE06": 76.9}, {"member": "GaN", "r²SCAN+rVV10": 103.0, "r²SCAN": 97.9, "PBEsol": 96.5, "LDA": 103.3, "HSE06": 94.7}, {"member": "Al0.75Sc0.25N", "r²SCAN+rVV10": 53.1, "r²SCAN": 52.8, "PBEsol": 46.7, "LDA": 46.4, "HSE06": 50.1}], "agreement": {"margin": 2.0, "all methods": {"on_each_member's_sign": {"agree": 3, "disagree": 0}, "on_each_pair's_order": {"agree": 3, "disagree": 0}}, "r²SCAN against r²SCAN+rVV10": {"on_each_member's_sign": {"agree": 3, "disagree": 0}, "on_each_pair's_order": {"agree": 3, "disagree": 0}, "mean_difference": -2.6, "mean_absolute_difference_as_percent_of_the_mean_size": 3.3, "mean_absolute_difference_in_changes_between_members_as_percent_of_their_mean_size": 9.6}, "PBEsol against r²SCAN+rVV10": {"on_each_member's_sign": {"agree": 3, "disagree": 0}, "on_each_pair's_order": {"agree": 3, "disagree": 0}, "mean_difference": -5.13, "mean_absolute_difference_as_percent_of_the_mean_size": 6.5, "mean_absolute_difference_in_changes_between_members_as_percent_of_their_mean_size": 8.0}, "LDA against r²SCAN+rVV10": {"on_each_member's_sign": {"agree": 3, "disagree": 0}, "on_each_pair's_order": {"agree": 3, "disagree": 0}, "mean_difference": -2.27, "mean_absolute_difference_as_percent_of_the_mean_size": 3.1, "mean_absolute_difference_in_changes_between_members_as_percent_of_their_mean_size": 14.0}, "HSE06 against r²SCAN+rVV10": {"on_each_member's_sign": {"agree": 3, "disagree": 0}, "on_each_pair's_order": {"agree": 3, "disagree": 0}, "mean_difference": -4.67, "mean_absolute_difference_as_percent_of_the_mean_size": 5.9, "mean_absolute_difference_in_changes_between_members_as_percent_of_their_mean_size": 11.2}}}, {"quantity": "the polarisation that reverses by the layered hexagonal structure, in μC/cm²", "methods_and_checks": ["DFT, from structures that the learned potential PET-MAD proposed. Each semilocal functional has its own relaxations, and any other method is a single point on those of r²SCAN+rVV10. The nearest checks against measurements follow, for r²SCAN+rVV10. The polarisation, against the remanent one of AlScN, AlBN, AlYN, AlGdN, GaScN and ZnMgO films: 7% off on 15 values (mark 10%); the changes are 37% off; 6 of 6 go the right way. This met our marks."], "members": [{"member": "AlN", "r²SCAN+rVV10": 125.7, "r²SCAN": 125.7, "PBEsol": 124.2, "LDA": 125.9}, {"member": "GaN", "r²SCAN+rVV10": 127.9, "r²SCAN": 127.3, "PBEsol": 127.6, "LDA": 130.2}, {"member": "Al0.75Sc0.25N", "r²SCAN+rVV10": 101.5, "r²SCAN": 102.4, "PBEsol": 99.1, "LDA": 99.3}], "agreement": {"margin": 0.3, "all methods": {"on_each_member's_sign": {"agree": 3, "disagree": 0}, "on_each_pair's_order": {"agree": 3, "disagree": 0}}, "r²SCAN against r²SCAN+rVV10": {"on_each_member's_sign": {"agree": 3, "disagree": 0}, "on_each_pair's_order": {"agree": 3, "disagree": 0}, "mean_difference": 0.1, "mean_absolute_difference_as_percent_of_the_mean_size": 0.4, "mean_absolute_difference_in_changes_between_members_as_percent_of_their_mean_size": 5.7}, "PBEsol against r²SCAN+rVV10": {"on_each_member's_sign": {"agree": 3, "disagree": 0}, "on_each_pair's_order": {"agree": 3, "disagree": 0}, "mean_difference": -1.4, "mean_absolute_difference_as_percent_of_the_mean_size": 1.2, "mean_absolute_difference_in_changes_between_members_as_percent_of_their_mean_size": 8.0}, "LDA against r²SCAN+rVV10": {"on_each_member's_sign": {"agree": 3, "disagree": 0}, "on_each_pair's_order": {"agree": 3, "disagree": 0}, "mean_difference": 0.1, "mean_absolute_difference_as_percent_of_the_mean_size": 1.3, "mean_absolute_difference_in_changes_between_members_as_percent_of_their_mean_size": 17.0}}}]}